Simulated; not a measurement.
{"formula": "In2SbP", "space_group": "I-42d", "property": "quasiparticle band gap", "method": {"name": "G₀W₀ from r²SCAN, without phonons or spin–orbit coupling, but for the values that name the coupling", "program": "dft", "known_error": "In our tests on 16 semiconductors with heavy atoms, none an oxide, G₀W₀ from r²SCAN missed the measured band gap by 0.2 eV on average without spin–orbit coupling, and by 0.13 with it."}, "notes": ["For the gap with spin–orbit coupling, each band edge is moved as the coupling moves it in r²SCAN.", "The DFT code gives the quasiparticle levels, and our own scripts extrapolate them in plane waves and k-points and interpolate them onto a denser mesh of k-points."], "structure": {"cell": {"a": 6.208, "c": 12.323}, "sites": [["In", "8d", 0.2835, 0.25, 0.125], ["Sb", "4a", 0, 0, 0], ["P", "4b", 0, 0, 0.5]], "relaxed_in": "r²SCAN+rVV10", "starting_structure": "a calculated one from the Alexandria database"}, "values": {"band_gap_eV": 0.72, "gap_type": "direct", "valence_top_at": "Γ", "conduction_bottom_at": "Γ", "least_direct_gap_eV": 0.72, "numerical_error_eV": 0.07, "quasiparticle_weight_at_valence_top": 0.74, "quasiparticle_weight_at_conduction_bottom": 0.76, "gap_between_the_same_states_in_r²SCAN_eV": 0.5, "gap_between_the_same_states_with_bare_exchange_eV": 5.0, "band_gap_with_spin_orbit_eV": 0.62, "least_direct_gap_with_spin_orbit_eV": 0.62}, "ground_state": {"method": "r²SCAN+rVV10", "program": "dft", "energy_above_hull_meV_per_atom": 22, "band_gap_eV": 0.48, "band_gap_with_spin_orbit_eV": 0.38, "magnetic_order": "none"}, "notes_on_the_results": {"notes": ["G₀W₀ starts from r²SCAN without rVV10, whose gap on this structure is 0.50 eV.", "On 75 k-points, with the screening and the empty bands cut off at 100 eV, G₀W₀'s gap is an unconverged 0.77 eV. Extrapolating the mesh, from 32 and 75 points, changes that by +0.05 eV. Extrapolating the basis, by runs with harder PAW files and cutoffs of up to 260 eV on a coarser mesh, and by a remainder that is fitted to higher cutoffs in small cells, changes it by −0.09 eV. The numerical error is about ±0.07 eV, mostly from the basis."]}, "run_times": {"this_property": ["G₀W₀@r²SCAN quasiparticle energies with their ground state, 4 runs (8 atoms): from 11 s (4 k-points, 585 bands, 100 eV screening cutoff) to 37 s (32 k-points, 585 bands, 100 eV screening cutoff) on 4 vCPUs (AMD EPYC), summing to 97 s.", "G₀W₀@r²SCAN quasiparticle energies with their ground state, 2 runs (8 atoms): 22 s (75 k-points, 585 bands, 100 eV screening cutoff) and 30 s (4 k-points, 2,328 bands, 260 eV screening cutoff) on 16 vCPUs (AMD EPYC).", "r²SCAN+rVV10 single point with band energies (8 atoms, 5×5×5 k-mesh, bands at 15 k-points): 9 s on 4 vCPUs (Intel Xeon 6975P-C).", "r²SCAN single point, 2 runs (8 atoms): 7 s (36 k-points) and 12 s (144 k-points) on 4 vCPUs (Intel Xeon 6975P-C).", "r²SCAN single point with band energies, 2 runs (8 atoms, 5×5×5 k-mesh): 10 s (bands at 3 k-points) and 19 s (bands at 61 k-points) on 4 vCPUs.", "r²SCAN+SOC single point with band energies (8 atoms, 75 k-points, with a search for the band edges over many further k-points): 42 s on 4 vCPUs (Intel Xeon 6975P-C).", "Together these used 27 vCPU-minutes."]}}